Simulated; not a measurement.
{"formula": "FeRuPtGa", "space_group": "F-43m", "property": "Bader charges", "method": {"name": "r²SCAN, with Bader's analysis of the density", "program": "our DFT code", "known_error": "In our tests on over 100 crystals, our DFT code's and VASP's mean charges of an element differed by 0.01 e in the median, and by about 0.3 e at most, in perchlorates, where our DFT code's match a calculation with all the electrons."}, "notes": ["A Bader charge is not an oxidation state: in a salt it's usually smaller, and in an alloy it also counts how the atoms share the space.", "Our own script averages the atoms' charges, and gives any maximum of the density on a bond between two like atoms of a non-metal or metalloid to those atoms.", "Electrons between the atoms, as in an electride, count as an atom's unless the density has a maximum there.", "The values leave out spin–orbit coupling.", "The remaining notes are on the crystal's structure and ground state.", "The magnetic orders were compared without spin–orbit coupling, which is strong on Ru, and can change which is lowest.", "r²SCAN can give a metal moments that are too large, or that the real one lacks, and can choose the wrong order."], "values": {"mean_charges_e": {"Fe": 0.77, "Ru": -0.38, "Pt": -1.06, "Ga": 0.67}, "mean_basin_volumes_Å3": {"Fe": 9.8, "Ru": 16.0, "Pt": 18.7, "Ga": 10.7}}, "structure": {"cell": {"a": 6.044}, "sites": [["Fe", "4a", 0, 0, 0], ["Ru", "4c", 0.25, 0.25, 0.25], ["Pt", "4d", 0.75, 0.75, 0.75], ["Ga", "4b", 0.5, 0.5, 0.5]], "relaxed_in": "r²SCAN", "starting_structure": "a calculated one from the Alexandria database"}, "ground_state": {"method": "r²SCAN", "program": "our DFT code", "energy_above_hull_meV_per_atom": 0, "magnetic_order": "ferromagnetic"}, "run_times": {"this_property": ["Our DFT code, r²SCAN single point with Bader charges (4 atoms, 16×16×16 k-mesh, spin-polarised): 64 s on 4 vCPUs (Intel Xeon)."]}}